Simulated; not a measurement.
{"formula": "Na2In", "space_group": "C222_1", "property": "electric field gradients and quadrupole couplings", "method": {"name": "r²SCAN", "program": "dft", "known_error": "In our tests on 74 crystals, 83 quadrupole couplings of various elements lay typically 10% from the measured ones, and within 25% four times in five, though small ones can be far off."}, "notes": ["The gradients are for atoms at rest. Vzz is the tensor's principal value of largest size. A coupling is the size of eQVzz/h, for the isotope's tabulated quadrupole moment Q (Stone, IAEA, INDC(NDS)-0833, 2021). A site's number counts its element's sites in the structure's order.", "Spin–orbit coupling is left out, which can move the gradients at and beside In. In our tests it moved some heavy elements' by next to nothing, and Bi's in Bi₂Se₃ by over half."], "caution": "Some of these results are doubtful; see the notes after them.", "structure": {"cell": {"a": 8.787, "b": 13.744, "c": 11.632}, "sites": [["Na", "4a", 0.0888, 0, 0], ["Na", "4b", 0, 0.5663, 0.25], ["Na", "8c", 0.0887, 0.3622, 0.4171], ["Na", "8c", 0.1989, 0.1988, 0.1688], ["Na", "8c", 0.2256, 0.1223, 0.4577], ["In", "8c", 0.0435, 0.2128, 0.8775], ["In", "8c", 0.1742, 0.0523, 0.724]], "relaxed_in": "r²SCAN", "starting_structure": "a calculated one from the Materials Project"}, "values": {"sites": {"Na1": {"Vzz_1e21_V_per_m2": -1.35, "asymmetry": 0.07, "isotope": "23Na", "quadrupole_coupling_size_MHz": 3.4, "highest_NQR_line_MHz": 1.7}, "Na2": {"Vzz_1e21_V_per_m2": 0.84, "asymmetry": 0.4, "isotope": "23Na", "quadrupole_coupling_size_MHz": 2.11, "highest_NQR_line_MHz": 1.08}, "Na3": {"Vzz_1e21_V_per_m2": -1.17, "asymmetry": 0.6, "isotope": "23Na", "quadrupole_coupling_size_MHz": 2.94, "highest_NQR_line_MHz": 1.55}, "Na4": {"Vzz_1e21_V_per_m2": -0.71, "asymmetry": 0.92, "isotope": "23Na", "quadrupole_coupling_size_MHz": 1.78, "highest_NQR_line_MHz": 1.01}, "Na5": {"Vzz_1e21_V_per_m2": 0.88, "asymmetry": 0.64, "isotope": "23Na", "quadrupole_coupling_size_MHz": 2.21, "highest_NQR_line_MHz": 1.18}, "In1": {"Vzz_1e21_V_per_m2": 2.95, "asymmetry": 0.41, "Vzz_axis": "at 64° to its shortest bond (to In)", "isotope": "115In", "quadrupole_coupling_size_MHz": 55.0, "highest_NQR_line_MHz": 9.04}, "In2": {"Vzz_1e21_V_per_m2": 4.99, "asymmetry": 0.35, "Vzz_axis": "at 82° to its shortest bond (to In)", "isotope": "115In", "quadrupole_coupling_size_MHz": 93.2, "highest_NQR_line_MHz": 15.4}}}, "ground_state": {"method": "r²SCAN", "program": "dft", "energy_above_hull_meV_per_atom": 0, "magnetic_order": "none"}, "notes_on_the_results": {"notes": ["By Löwdin's projections, In1's p orbital along the axis of Vzz holds 0.84 electrons, and the two across it 0.90 each on average; In2's p orbital along the axis of Vzz holds 0.84 electrons, and the two across it 0.88 each on average. These counts move charge from anions to cations, so they compare only between sites with like neighbours, and to about 0.03 electron. In our tests an imbalance of under 0.2 electron followed the gradient poorly.", "At Na1, Na2, Na3, Na4 and Na5, a coarser mesh of k-points may change the gradient by up to a quarter, or by 0.04 × 10²¹ V/m² where it is small.", "Where the asymmetry is near 1, Vzz's sign and axis say little.", "The remaining notes are on the crystal's structure and ground state.", "Learned potentials relaxed some other structures of this formula and put them higher, and DFT didn't calculate them, so one may still be lower."]}, "run_times": {"this_property": ["r²SCAN single point with electric field gradients, 2 runs (24 atoms): 29 s (144 k-points) and 60 s (288 k-points) on 16 vCPUs (AMD EPYC).", "r²SCAN single point (24 atoms, 144 k-points): 51 s on 16 vCPUs (AMD EPYC).", "Together these used 37 vCPU-minutes."]}}